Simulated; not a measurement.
{"formula": "Cu2CdSnTe2S2", "space_group": "Fmm2", "property": "point defect", "of": {"defect": "Er on Cd's site"}, "method": {"name": "r²SCAN+rVV10 supercell at one k-point, searched from several starting structures in PBEsol, corrected for its size, and set against HSE06's band edges, with the 4f electrons of Er held in the core, as many as Er³⁺ has", "program": "VASP 6.6.1, with our DFT code for the band edges and the permittivity, and pydefect 0.10.1 for the correction", "known_error": "This sort of defect wasn't checked systematically, but donors' levels deeper than 0.1 eV were 0.4 eV from measured ones on average, and anion vacancies' 0.6 eV; any level at which the 4f shell of Er gains or loses an electron is missing, and so is any charge that needs one; formation energies were 0.5 eV off for Schottky and Frenkel pairs, nearly all in halides, and a like calculation of neutral oxygen vacancies was 0.8 eV off; those tests had no host whose gap r²SCAN closes."}, "notes": ["Charges from +1 to −1 were calculated, in a supercell of 48 atoms whose images lie 11.0 Å apart. There, at one mean-value k-point, away from Γ, VASP relaxed eleven defect structures with PBEsol, and then, with r²SCAN+rVV10, the best at each charge that the defect held. A relaxation stops, often at its first step in the second functional, once it is predicted to gain under 4 meV more in the first or 8 meV in the second, and that gain is counted. One that runs out of steps may have up to 50 meV left. The size correction (after Kumagai and Oba) uses a static permittivity of 12.0 to 13.9 by axis, from our DFT code's perturbation theory with r²SCAN. That functional gives this crystal a direct gap of only 0.06 eV, so the permittivity is a rough one, from a coarse k-mesh that avoids the points of high symmetry.", "The 4f electrons of Er are held in the core, so any band edge, level or trapping that they would bring is left out.", "The remaining notes are on the crystal's structure and ground state.", "r²SCAN+rVV10 puts Cu's and Ag's filled d levels too high, so such a compound's gap is typically 0.6 to 1.1 eV too narrow, and can close."], "caution": "Some of these results are doubtful; see the notes after them.", "structure": {"cell": {"a": 8.31, "b": 8.333, "c": 11.581}, "sites": [["Cu", "8b", 0.25, 0.25, 0], ["Cd", "4a", 0, 0, 0.2059], ["Sn", "4a", 0, 0, 0.7189], ["Te", "8c", 0, 0.247, 0.3694], ["S", "8d", 0.2372, 0, 0.5879]], "relaxed_in": "r²SCAN+rVV10", "starting_structure": "a calculated one from the Open Quantum Materials Database"}, "values": {"host_band_gap_eV": 0.56, "stable_charges": [1, 0], "transition_levels": [{"charges": "+1/0", "above_valence_band_eV": 0.55, "below_conduction_band_eV": 0.01, "kind": "shallow donor"}], "formation_energy_with_fermi_level_at_valence_band_top_eV": {"+1": 1.1, "0": 1.66, "-1": 2.62}, "formation_energy_with_fermi_level_in_mid_gap_eV": 1.39, "growth_for_these_energies": {"favours_the_defect": "most", "chemical_potentials_from_elements_at_0_K_eV": {"Er": -4.91, "Cd": -0.81}, "in_equilibrium_with": ["the phases into which the crystal would decompose, in its place", "solid CdTe from the Materials Project", "solid SnTe from the Materials Project", "solid Cu₃SnS₄ from Alexandria", "solid Cu₅Sn₂Te₇ from the Materials Project", "solid ErCuS₂ (structure by analogy)"]}}, "ground_state": {"method": "r²SCAN+rVV10", "program": "our DFT code", "energy_above_hull_meV_per_atom": 58, "magnetic_order": "none"}, "notes_on_the_results": {"notes": ["Aligned by the mean electrostatic potential, HSE06's valence-band top lies 0.43 eV below r²SCAN+rVV10's, and its conduction-band bottom 0.09 eV above r²SCAN+rVV10's, whose gap is 0.04 eV with the supercell's settings. Since its bands meet or nearly do, r²SCAN+rVV10's edges needn't be the same states as HSE06's, so whatever rests on them is rough. Spin–orbit coupling is left out, and may narrow that gap by up to a few tenths of an eV. Unless it is said below, a deep level stays put while those edges move, so its depth changes by that edge's shift.", "The level (+1/0) is shallow: no deeper state of its electron was found by a search that began in PBEsol, and a hydrogen-like model with a calculated band mass of 0.11 free-electron masses binds it by under 0.01 eV. No negative state was found to be stable in the gap (though the crossing (+1/−1) lies only 0.19 eV inside the conduction band).", "At a charge of +1, it has 2 S at 2.60 Å and 2 Te at 3.02 Å, where Cd had 2 S at 2.58 Å and 2 Te at 2.80 Å, and lies 0.8 Å off the site.", "At a charge of −1 it or the atoms near it can rearrange, but the best such structure that was found misses being stable by 0.40 eV where it comes nearest: it has 2 S at 2.64 Å, 3 Te at 2.91 to 3.42 Å, 1 Sn at 3.11 Å and 1 Cu at 3.20 Å, where Cd had 2 S at 2.58 Å and 2 Te at 2.80 Å, and lies 0.9 Å off the site.", "These energies put the crystal 58 meV per atom above its competing phases of other formulas, so it is taken as level with them, which narrows the chemical potentials' range or fixes them.", "No growth is in equilibrium with so unstable a crystal. Its own atoms' chemical potentials are on average 0.06 eV higher than those that are used, and one element's may be many times that, which would shift the formation energies, but not the levels.", "With so narrow a gap in r²SCAN the bands are far from parabolic, so the band mass is rough, and so is a shallow level's depth. Only the nearest neighbours are listed, so longer bonds may be left out."]}, "run_times": {"this_property": ["Our DFT code, r²SCAN single point, 2 runs (8 atoms): 5 s (4×4×4 k-mesh) and 51 s (432 k-points) on 4 vCPUs.", "Our DFT code, r²SCAN single point with band energies, 4 runs (8 atoms): from 8 s (5×5×5 k-mesh, bands at 4 k-points) to 50 s (245 k-points, bands at 183 k-points) on 4 vCPUs, summing to 96 s.", "Our DFT code, HSE06 single point with band energies, 2 runs (8 atoms, 75 k-points): 56 s (bands at 4 k-points) and 86 s (bands at 2 k-points) on 16 vCPUs.", "Our DFT code, HSE06 single point (8 atoms, 75 k-points): 65 s on 16 vCPUs (Intel Xeon).", "Our DFT code, r²SCAN DFPT permittivity and Born charges with their ground state (8 atoms, 45 k-points): 9.7 min on 4 vCPUs (Intel Xeon Platinum 8488C).", "Our DFT code, r²SCAN DFPT Γ-point phonons with their ground state (8 atoms, 45 k-points): 7.8 min on 16 vCPUs (AMD EPYC).", "pydefect, finite-size charge corrections, 10 runs: 2 to 3 s each on 4 vCPUs (Intel Xeon), summing to 21 s.", "Its runs, timed or not, include those on the perfect crystal, and any on an element, but not those behind its hull of competing phases."]}}